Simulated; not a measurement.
{"formula": "SnN2F2", "space_group": "Cm", "property": "band gap under pressure", "method": {"name": "r²SCAN+rVV10, from cells of slightly less and more volume with the shape and atoms relaxed, at 0 K", "program": "dft", "known_error": "In our tests of r²SCAN on nine mostly stiff crystals without moments, the gap's dE/d ln V was on average 1.0 eV from the measured one and its dE/dP 7 meV per GPa, though a soft crystal's error per GPa can be many times that."}, "notes": ["Its molecules, chains or layers are only weakly bound to one another, so the modulus, and any slope per GPa, is rough.", "The slopes leave out spin–orbit coupling, which can change them.", "The remaining notes are on the crystal's structure and ground state.", "The gap in r²SCAN+rVV10 is typically 20 to 30% too narrow, by our tests."], "caution": "Some of these results are doubtful; see the notes after them.", "values": {"gap_slope_with_pressure_meV_per_GPa": -100, "gap_slope_with_log_volume_eV": 0.95, "least_direct_gap_slope_with_log_volume_eV": null, "hydrostatic_bulk_modulus_GPa": 9.5}, "structure": {"cell": {"a": 7.47, "b": 3.851, "c": 7.587, "beta": 118.95}, "sites": [["Sn", "2a", 0, 0, 0], ["N", "2a", 0.0167, 0, 0.5605], ["N", "2a", 0.0981, 0, 0.4734], ["F", "2a", 0.3113, 0, 0.1459], ["F", "2a", 0.5353, 0, 0.8732]], "relaxed_in": "r²SCAN+rVV10", "starting_structure": "a calculated one from the Alexandria database"}, "ground_state": {"method": "r²SCAN+rVV10", "program": "dft", "energy_above_hull_meV_per_atom": 145, "band_gap_eV": 3.2, "band_gap_with_spin_orbit_eV": 3.17, "magnetic_order": "none"}, "notes_on_the_results": {"notes": ["With 2% less and more volume (steps of 0.02 in ln V), and the shape and atoms relaxed, the pressure changes by +0.20 and −0.18 GPa, which is a bulk modulus of 9.5 GPa. Each 1% of volume changes a by 0.29%, b by −0.05% and c by 0.62%, and the angles too.", "The r²SCAN+rVV10 gap changes by −18 meV when squeezed and by +20 meV when stretched, so dE/d ln V is 0.95 eV and dE/dP is −100.2 meV per GPa.", "The least direct gap changes by −71 meV when squeezed and by +43 meV when stretched. Those make no single slope. The squeezed side alone gives a dE/d ln V of 3.56 eV and the stretched side 2.17, and neither counts as a result.", "A slope of under 1 eV in the volume is within the method's error, so even its sign is unsure.", "The remaining notes are on the crystal's structure and ground state.", "The crystal's relaxation began in space group P1 with 5 atoms in the primitive cell, and ended within 0.03 Å of the higher symmetry of space group Cm."]}, "run_times": {"this_property": ["r²SCAN+rVV10 relaxation in a fixed cell, 11 runs (5 atoms, 450 k-points): from 9 s (1 step) to 19 s (7 steps) on 16 vCPUs, summing to 2.6 min.", "r²SCAN+rVV10 single point with band energies, 3 runs (5 atoms, 108 k-points, bands at 147 k-points): 9 s each on 4 vCPUs (AMD EPYC), summing to 27 s.", "Together these used 44 vCPU-minutes."]}}